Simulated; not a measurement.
{"formula": "Pd6BiSe2", "space_group": "I4mm", "property": "optical response and colour of a metal", "method": {"name": "r²SCAN", "program": "dft", "known_error": "In our tests on 21 metals, its reflectance near 633 nm missed the measured one by 4 percentage points in the median, but by 19 to 28 in copper, TiN and AuAl₂, and in an earlier test by 38 in VN."}, "notes": ["The spectrum is that of independent particles, without local fields or spin–orbit coupling. The free electrons' damping isn't calculated, but taken as 0.1 eV. The transitions between bands are smeared by 0.1 eV, and their lifetimes, which would smooth peaks and dips, are left out.", "A reflectance is a flat surface's at normal incidence, and the colour is that of its mirror reflection in daylight. They and ε are means over polarisations. The film is free-standing and has that mean ε, and the sunlight is AM1.5G. The sphere is far smaller than the wavelength, and a value for a range is a mean over photon energy.", "The lowest plasmon is taken as the first energy at which ε₁ rises through zero with an ε₂ under 2, or under 5 if that zero is sharp."], "values": {"unscreened_plasma_energy_of_free_electrons_eV": 3.55, "least_unscreened_plasma_energy_over_polarisations_eV": 1.42, "polarisation_of_plasmon_and_onset": "across c", "lowest_plasmon_eV": null, "interband_onset_eV": null, "reflectance_percent": {"450 nm": 53, "550 nm": 58, "633 nm": 59, "650 nm": 58}, "permittivity_at_633_nm": {"ε1": -5.0, "ε2": 21}, "interband_ε2": {"0.5 eV": 62, "0.75 eV": 42, "1 eV": 36, "1.25 eV": 29, "1.5 eV": 27, "2 eV": 20, "3 eV": 7.8, "5 eV": 5.3}, "plasmonic_quality_−ε1/ε2_at_633_nm": 0.24, "colour_CIELAB": {"L*": 81, "a*": -1, "b*": 6, "C*": 6}, "sunlight_absorbed_by_an_opaque_piece_percent": 40, "daylight_through_a_10_nm_film_percent": 27, "width_of_hyperbolic_range_eV": 0.0, "absorption_of_a_small_sphere_in_water_um2_per_um3": {"400 to 700 nm": 22, "700 to 1350 nm": 5.2}, "mean_interband_ε2_from_800_to_2500_nm": 37}, "structure": {"cell": {"a": 4.089, "c": 19.923}, "sites": [["Pd", "2a", 0, 0, 0], ["Pd", "2a", 0, 0, 0.2964], ["Pd", "4b", 0, 0.5, 0.1036], ["Pd", "4b", 0, 0.5, 0.3963], ["Bi", "2a", 0, 0, 0.4993], ["Se", "2a", 0, 0, 0.1752], ["Se", "2a", 0, 0, 0.8186]], "relaxed_in": "r²SCAN", "starting_structure": "a calculated one, made by putting other elements into a structure from the Materials Project or the Crystallography Open Database and relaxing it with the learned potential PET-OMat"}, "ground_state": {"method": "r²SCAN", "program": "dft", "energy_above_hull_meV_per_atom": 61, "magnetic_order": "none"}, "notes_on_the_results": {"notes": ["The free electrons' plasma energy is 3.55 eV (4.2 across c and 1.4 along c). The plasmon is given for light polarised across c, where the crystal conducts best. That polarisation's ε₁ first rises through zero at 4.79 eV, but with an ε₂ of 4.9 that is too damped to count as a plasmon. With such a loss a zero counts only if its width is under a fifth of its energy, and this one's width is more than that energy. That polarisation has no plasmon up to 24 eV.", "For light polarised across c, the ε₂ of the transitions between bands is already over 1 at 0.3 eV, the lowest energy that is looked at, so no onset is given.", "At 633 nm, depending on the polarisation, it reflects 55% across c and 65% along c, a contrast of 10 points.", "The absorption of a small sphere of it in water has no strong, clear peak between 0.5 and 5 eV, but rises to 63 μm² per μm³ by 5 eV. The sphere's plasmon needs ε₁ near −3.5 and a small ε₂.", "From 3.42 eV to 4.79 eV, ε₁ is negative for one polarisation and positive for another, and that is the widest of several such stretches. But to count as hyperbolic it has to be larger in size than ε₂ in both, and no such range is 0.05 eV wide. Within that stretch it comes nearest at 4.16 eV, where ε is −1.4 + 5.9i across c and 1.3 + 6.4i along c."]}, "run_times": {"this_property": ["r²SCAN single point with independent-particle optics (9 atoms, 512 k-points, 160 bands, k·p interpolation between the k-points): 2.9 min on 4 vCPUs (AMD EPYC)."]}}